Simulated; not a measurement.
{"formula": "Sr2ZnO3", "space_group": "Pnma", "property": "point defect", "of": {"defect": "O vacancy", "site": ["O", "4c", 0.1655, 0.25, 0.7667]}, "method": {"name": "DD-RSH-CAM supercell at one k-point, with the atoms held where r²SCAN left them after a search in PBEsol, and corrected for its size", "program": "VASP 6.6.1, with our DFT code for the band gap and the permittivities, and pydefect 0.10.1 for the correction", "known_error": "Seven anion vacancies' levels were 0.2 eV from measured ones on average."}, "notes": ["In our tests on nine oxides of Zn, Cd or main-group metals, DD-RSH-CAM's gap was always wider than the measured one, by 0.7 eV on average. So this gap may be too wide, and levels may lie nearer one edge or both than is given.", "The remaining notes are on the crystal's structure and ground state.", "The gap in r²SCAN is typically 20 to 30% too narrow, by our tests."], "caution": "Some of these results are doubtful; see the notes after them.", "structure": {"cell": {"a": 7.222, "b": 3.485, "c": 13.917}, "sites": [["Sr", "4c", 0.0912, 0.25, 0.2175], ["Sr", "4c", 0.2196, 0.25, 0.9514], ["Zn", "4c", 0.1121, 0.25, 0.6248], ["O", "4c", 0.0197, 0.25, 0.4], ["O", "4c", 0.1655, 0.25, 0.7667], ["O", "4c", 0.363, 0.25, 0.5711]], "relaxed_in": "r²SCAN", "starting_structure": "a guess, made by putting other elements into another crystal's structure, and relaxing or resizing it with learned potentials"}, "values": {"host_band_gap_eV": 5.78, "stable_charges": [2, 1, 0], "further_charges_may_be_stable": true, "transition_levels": [{"charges": "+2/+1", "above_valence_band_eV": 3.62, "below_conduction_band_eV": 2.16}, {"charges": "+1/0", "above_valence_band_eV": 4.12, "below_conduction_band_eV": 1.66}]}, "ground_state": {"method": "r²SCAN", "program": "our DFT code", "energy_above_hull_meV_per_atom": 6, "magnetic_order": "none"}, "notes_on_the_results": {"notes": ["Charges from +2 to 0 were calculated, in a supercell of 96 atoms whose images lie 10.0 Å apart. There, at one mean-value k-point, away from Γ, VASP relaxed seven defect structures with PBEsol, and then, with r²SCAN, the best at each charge that the defect held. A relaxation stops, often at its first step in the second functional, once it is predicted to gain under 4 meV more in the first or 8 meV in the second, and that gain is counted. One that runs out of steps may have up to 50 meV left. The size correction (after Kumagai and Oba) uses a static permittivity of 12.6 to 13.7 by axis. Of three sites it is on the one that is lowest at a charge of +2, by 0.44 and 0.50 eV in PBEsol. Its other charges were started only there, and on another site its levels may differ.", "VASP then ran DD-RSH-CAM on three of the defect's structures and on the perfect cell, with the atoms held. Those are the states that were stable in r²SCAN or might become so, and the hybrid hasn't tested any other charge. The valence-band top is the perfect cell's highest level, moved by r²SCAN's step from its k-point to the true top, and the gap of 5.8 eV is DD-RSH-CAM's by our DFT code. DD-RSH-CAM's share of exact exchange falls from 100% at short range to 26% at long range, which is the inverse of the crystal's electronic permittivity, and is half way between at 0.3 Å.", "As the Fermi level rises through the gap, the defect's charge seems to go from +2 to +1, then 0. (+2/+1) lies 3.62 eV above the valence-band top and 2.16 eV below the conduction-band bottom. (+1/0) lies 4.12 eV above the valence-band top and 1.66 eV below the conduction-band bottom. No negative state was found to be stable in the gap.", "Counting from the valence-band top, the study from r²SCAN's energies, in HSE06's gap of 4.3 eV, has (+2/+1) at 2.56 eV; (+1/0) at 3.00 eV. That puts (+2/+1) 1.74 eV and (+1/0) 1.29 eV below HSE06's conduction-band bottom.", "At a charge of +2, its nearest Zn (at first 2.01 Å away) moves about 0.7 Å outwards. At a charge of +1, with one unpaired electron and 59% of the atoms' spin on one Zn and three O, its nearest Zn (at first 2.01 Å away) moves about 0.05 Å outwards. At a charge of 0, its nearest Zn (at first 2.01 Å away) moves about 0.35 Å inwards.", "No run was made at a negative charge, since the search stops where PBEsol shows no level of the defect's own for more electrons, so such a state isn't ruled out.", "The study in r²SCAN has these doubts, which the hybrid hasn't tested. A separate search, for the crystal's neutral vacancies, which our DFT code relaxed from a learned potential's guesses, found this defect lower, with a formation energy at the valence-band top of 1.64 eV at a charge of 0, though perhaps on another site. So a stable charge or a level may be missing or wrong here."]}, "run_times": {"this_property": ["Our DFT code, r²SCAN DFPT permittivity and Born charges with their ground state (24 atoms, 30 k-points, further k-points of its own for the field's response): 26 s on 16 vCPUs (AMD EPYC).", "Our DFT code, RPA@r²SCAN dielectric matrix at one q-point with its ground state (24 atoms, 4 k-points, 1,461 empty bands, 150 eV screening cutoff): 70 s on 16 vCPUs (AMD EPYC).", "Our DFT code, DD-RSH-CAM single point (24 atoms, 24 k-points): 92 s on 16 vCPUs (AMD EPYC).", "Our DFT code, r²SCAN single point (24 atoms, 30 k-points): 18 s on 4 vCPUs (AMD EPYC).", "Our DFT code, HSE06 single point (24 atoms, 24 k-points): 64 s on 16 vCPUs (AMD EPYC).", "Our DFT code, r²SCAN single point with band energies (24 atoms, 72 k-points, bands at 4 k-points): 26 s on 4 vCPUs (AMD EPYC).", "Our DFT code, r²SCAN DFPT Γ-point phonons, permittivity and Born charges with their ground state (24 atoms, 30 k-points, further k-points of its own for the field's response): 78 s on 16 vCPUs (AMD EPYC).", "pydefect, finite-size charge corrections, 10 runs: 2 to 3 s each on 4 vCPUs, summing to 23 s.", "Its runs, timed or not, include those on the perfect crystal, and the semilocal search for the defect's structures."]}}